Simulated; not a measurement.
{"formula": "Cs2Tb6N2Te7", "space_group": "C2/m", "property": "dielectric response", "method": {"name": "r²SCAN perturbation theory for the field, and r²SCAN+rVV10 finite displacements for the vibrations, at 0 K", "program": "our DFT code", "known_error": "In our tests against measurements, in r²SCAN, electronic permittivities of main-group and closed-shell compounds were typically 4% too high (65 crystals), and static ones under 20 were 4% off (85, mostly measured at room temperature), but no tested crystal had 4f in the core without being an oxide."}, "notes": ["In our tests on crystals that have gaps under 1.5 eV and no Pb or Bi, the electronic permittivity was up to 40% off.", "The indices and the reflectance, at normal incidence, hold well below the gap and above the vibrations, and the polarisability is by Clausius and Mossotti's relation. A single permittivity is a mean over directions, and the single index and the reflectance follow from the mean electronic permittivity. The principal indices are listed lowest first, and the birefringence is their spread.", "Tensors have x along a and y in the plane of a and b, and a Born tensor is that of the atom at its site's listed position, with a row for each direction of the field. An element's sites are numbered in the structure's order.", "The listed frequencies are harmonic, at Γ and transverse, with each degenerate set given once. Stability away from Γ wasn't calculated.", "The values leave out spin–orbit coupling.", "The remaining notes are on the crystal's structure and ground state.", "Tb is calculated as trivalent, with its 4f electrons held in the core, so their moment and levels are left out. Its PAW file is pslibrary's, regenerated with an added f projector that was set by agreement with VASP.", "Without spin–orbit coupling, a narrow gap in r²SCAN+rVV10 of a compound of Sb, Te, Hg or Tl can be too wide as well as too narrow.", "With spin–orbit coupling a gap in r²SCAN+rVV10 is usually too narrow, so it needn't be nearer the real one than the gap without.", "The ground state's values with spin–orbit coupling are our DFT code's without it, plus the changes that VASP finds in r²SCAN, since our DFT code can't add it with our PAW files that hold 4f electrons in the core."], "caution": "Some of these results are doubtful; see the notes after them.", "structure": {"cell": {"a": 23.922, "b": 4.199, "c": 11.375, "beta": 103.63}, "sites": [["Cs", "4i", 0.0658, 0, 0.6979], ["Tb", "4i", 0.1649, 0, 0.3902], ["Tb", "4i", 0.2155, 0, 0.1298], ["Tb", "4i", 0.4094, 0, 0.863], ["N", "4i", 0.1373, 0, 0.1945], ["Te", "2a", 0, 0, 0], ["Te", "4i", 0.2402, 0, 0.6621], ["Te", "4i", 0.3362, 0, 0.0585], ["Te", "4i", 0.4245, 0, 0.5944]], "relaxed_in": "r²SCAN+rVV10", "starting_structure": "a calculated one from the Materials Project"}, "values": {"static_permittivity": 15.0, "electronic_permittivity": 6.5, "ionic_permittivity": 8.5, "refractive_index": 2.55, "principal_refractive_indices": [2.416, 2.511, 2.714], "birefringence": 0.298, "reflectance_below_the_gap": 0.191, "electronic_polarisability_Å3_per_formula_unit": 85.8, "static_permittivity_tensor": [[10.9, 0, -0.8], [0, 22.2, 0], [-0.8, 0, 11.8]], "electronic_permittivity_tensor": [[5.86, 0, -0.1], [0, 7.36, 0], [-0.1, 0, 6.28]], "born_charges_e": [{"site": "Cs", "mean": 1.45, "tensor": [[1.7, 0, -0.02], [0, 1.05, 0], [0.01, 0, 1.61]]}, {"site": "Tb1", "mean": 3.42, "tensor": [[2.46, 0, 0.2], [0, 3.92, 0], [0.39, 0, 3.87]]}, {"site": "Tb2", "mean": 3.53, "tensor": [[3.06, 0, -0.97], [0, 4.01, 0], [-1.22, 0, 3.52]]}, {"site": "Tb3", "mean": 3.82, "tensor": [[3.41, 0, 0.49], [0, 4.93, 0], [0.6, 0, 3.11]]}, {"site": "N", "mean": -3.93, "tensor": [[-3.5, 0, 0.21], [0, -4.24, 0], [0.18, 0, -4.04]]}, {"site": "Te1", "mean": -2.57, "tensor": [[-2.35, 0, -1.04], [0, -3.56, 0], [-0.84, 0, -1.79]]}, {"site": "Te2", "mean": -2.55, "tensor": [[-1.58, 0, -0.05], [0, -3.19, 0], [-0.26, 0, -2.9]]}, {"site": "Te3", "mean": -2.25, "tensor": [[-2.15, 0, 0.43], [0, -2.24, 0], [0.53, 0, -2.36]]}, {"site": "Te4", "mean": -2.21, "tensor": [[-2.24, 0, 0.23], [0, -2.46, 0], [0.19, 0, -1.92]]}], "infrared_active_frequencies_cm-1": [38, 46, 51, 55, 58, 59, 70, 81, 86, 92, 93, 94, 109, 113, 115, 120, 124, 137, 153, 160, 184, 307, 506, 559], "permittivity_that_each_adds": [0.04, 0.06, 0.56, 0.17, 0.17, 0.21, 0.32, 0.24, 2.45, 0.27, 0.2, 0.01, 0.04, 0.53, 0.38, 0.02, 0.8, 0.59, 0.07, 0.06, 0.03, 0.8, 0.21, 0.24], "other_optical_frequencies_cm-1": [33, 38, 43, 44, 56, 63, 63, 73, 81, 89, 94, 104, 106, 108, 115, 116, 123, 127, 151, 158, 177, 314, 537, 575], "highest_polar_longitudinal_frequency_cm-1": 591}, "ground_state": {"method": "r²SCAN+rVV10", "program": "our DFT code", "energy_above_hull_meV_per_atom": 0, "magnetic_order_without_4f_moments": "none"}, "notes_on_the_results": {"notes": ["The least direct gap is only 1.15 eV in r²SCAN+rVV10, whose gaps are usually too narrow, so the electronic permittivity and the figures that grow with it may be too large. In our tests r²SCAN's ε∞ was 7% above measurement in GaAs, but 29% in Cu₂O, whose band edge has d states.", "Of the 8.50 that the ions add to the mean permittivity, 2.45 comes from the vibration at 85 cm⁻¹ (kinetic energy 76% Te and 24% Tb), 0.80 from that at 307 cm⁻¹ (98% N) and 0.80 from that at 124 cm⁻¹ (53% Te and 46% Tb). The lowest vibration that adds 0.1 or more is at 51 cm⁻¹ (77% Cs, 12% Te and 10% Tb), and adds 0.56. The polar vibrations' mean frequency, weighted by what each adds and taken over inverse squares, is 88 cm⁻¹.", "The lowest optical vibration's kinetic energy is 54% Tb and 39% Te, and the highest one's 96% N.", "The structure's symmetry forbids piezoelectricity.", "The remaining notes are on the crystal's structure and ground state.", "The ground state's band edges weren't searched for again with spin–orbit coupling, so its gap with that may be too wide."]}, "run_times": {"this_property": ["Our DFT code, r²SCAN+rVV10 finite-difference Γ-point phonons with their ground state (17 atoms, 60 k-points): 41 min on 16 vCPUs (Intel Xeon).", "Our DFT code, r²SCAN DFPT permittivity and Born charges with their ground state (17 atoms, 60 k-points, 648-point k-mesh for the field's response in a reduced basis): 27 min on 32 vCPUs (Intel Xeon).", "Together these used 25 vCPU-hours."]}}